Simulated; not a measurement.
{"formula": "Co4Ni3Pt", "space_group": "Pmma", "property": "electric field gradients and quadrupole couplings", "method": {"name": "r²SCAN", "program": "our DFT code", "known_error": "These runs use our DFT code's usual PAW data, as the ground state did."}, "notes": ["The gradients are for atoms at rest. Vzz is the tensor's principal value of largest size. A coupling is the size of eQVzz/h, for the isotope's tabulated quadrupole moment Q (Stone, IAEA, INDC(NDS)-0833, 2021). A site's number counts its element's sites in the structure's order.", "Spin–orbit coupling is left out, which can move the gradients at and beside Pt. In our tests it moved some heavy elements' by next to nothing, and Bi's in Bi₂Se₃ by over half.", "We haven't compared a gradient at Pt with measurement, so the known error doesn't cover it.", "The gradients are those of the magnetic state, whose order, uneven filling of the orbitals or slight distortion can give a site a gradient or an asymmetry that the structure's symmetry forbids. Where it makes a site's atoms differ, the largest is given. An NQR line leaves out the hyperfine field of that order, which would split it.", "The remaining notes are on the crystal's structure and ground state.", "r²SCAN puts the magnetic metals Cr, Fe and Co too low in energy beside many of their compounds, so one that has been made can seem unstable, most of all where that element is among its competing phases.", "r²SCAN can give a metal moments that are too large, or that the real one lacks, and can choose the wrong order."], "caution": "Some of these results are doubtful; see the notes after them.", "values": {"sites": {"Co1": {"Vzz_1e21_V_per_m2": -3.45, "asymmetry": 0.46, "isotope": "59Co", "quadrupole_coupling_size_MHz": 35.0, "highest_NQR_line_MHz": 7.35}, "Co2": {"Vzz_1e21_V_per_m2": -1.84, "asymmetry": 0.33, "isotope": "59Co", "quadrupole_coupling_size_MHz": 18.7, "highest_NQR_line_MHz": 3.95}, "Ni1": {"Vzz_1e21_V_per_m2": 1.0, "asymmetry": 0.88, "isotope": "61Ni", "quadrupole_coupling_size_MHz": 3.93, "highest_NQR_line_MHz": 2.21}, "Ni2": {"Vzz_1e21_V_per_m2": 1.03, "asymmetry": 0.17, "isotope": "61Ni", "quadrupole_coupling_size_MHz": 4.03, "highest_NQR_line_MHz": 2.02}, "Ni3": {"Vzz_1e21_V_per_m2": -1.71, "asymmetry": 0.75, "isotope": "61Ni", "quadrupole_coupling_size_MHz": 6.68, "highest_NQR_line_MHz": 3.64}, "Pt": {"Vzz_1e21_V_per_m2": 2.55, "asymmetry": 0.02, "Vzz_axis": "at 90° to its shortest bond (to Ni)"}}}, "structure": {"cell": {"a": 8.193, "b": 4.999, "c": 4.441}, "sites": [["Co", "4g", 0, 0.24, 0], ["Co", "4k", 0.25, 0.2402, 0.3111], ["Ni", "2c", 0, 0, 0.5], ["Ni", "2e", 0.25, 0, 0.8136], ["Ni", "2f", 0.25, 0.5, 0.8333], ["Pt", "2d", 0, 0.5, 0.5]], "relaxed_in": "r²SCAN", "starting_structure": "a calculated one from the Alexandria database"}, "ground_state": {"method": "r²SCAN", "program": "our DFT code", "energy_above_hull_meV_per_atom": 27, "magnetic_order": "ferromagnetic"}, "notes_on_the_results": {"notes": ["At Pt, a coarser mesh of k-points changes the gradient by 12%.", "Among the atoms of Pt, Vzz lies along 2 different directions.", "By Löwdin's projections in our DFT code, Pt's d orbitals hold 9.05 electrons, and dxy + dx²−y² − (dxz + dyz)/2 − dz² is −0.01, with z along the axis of Vzz. These counts move charge from anions to cations, so they compare only between sites with like neighbours, and to about 0.03 electron. A positive imbalance makes Vzz more positive, but uneven p orbitals, which aren't counted, often outweigh it.", "The gradient at Pt is what is left of large parts that cancel.", "The gradient at Ni1, Ni2 and Ni3 is less sure than the known error says. In our repeats of gradients over 0.3 × 10²¹ V/m² that passed our other checks, our DFT code's and VASP's sizes differed by over a quarter at 17 of 48 sites of Ni, against 4% of the sites of most other elements.", "At Co1, Co2, Ni1, Ni2 and Ni3, a coarser mesh of k-points may change the gradient by up to a quarter, or by 0.04 × 10²¹ V/m² where it is small.", "Where the asymmetry is near 1, Vzz's sign and axis say little."]}, "run_times": {"this_property": ["Our DFT code, r²SCAN single point with electric field gradients (16 atoms, 980 k-points, spin-polarised): 3.4 min on 16 vCPUs (Intel Xeon).", "Our DFT code, r²SCAN single point with electric field gradients on a coarser k-mesh as a check (16 atoms, 480 k-points, spin-polarised): 1.7 min on 16 vCPUs (Intel Xeon).", "Our DFT code, r²SCAN single point (16 atoms, 480 k-points, spin-polarised): 1.7 min on 16 vCPUs (Intel Xeon).", "Together these used 1.8 vCPU-hours."]}}